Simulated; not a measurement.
{"title": "Diffusion of Y through CsCl-type RuSi, by Ru vacancies", "series": ["Guests in CsCl-type RuSi, on the Ru site", "Y in silicides, on a metal's site"], "method": "Plane-wave PAW DFT in our DFT code, in a neutral periodic cell of the ideal crystal, of fixed size, at 0 K, with no zero-point energy or spin–orbit coupling. The learned potential PET-OMat-S 1.0 proposed starting structures, and gives none of the values. r²SCAN relaxed them with quicker settings: a 2×2×2 k-mesh, a smearing of 0.2 eV, coarser grids, larger cores for a host's late metals, and plane waves that fade out around 390 eV. r²SCAN's energies are single points at those structures, on a 6×6×6 mesh (interpolated from a coarser one) with that cutoff at 450 eV and a search for lower electronic and magnetic states, and are extrapolated from a smearing of 0.1 eV to none. PBEsol, RPBE and optB86b-vdW gave single points on the coarse mesh, with spin only where r²SCAN has moments and with those structures stretched to each one's own lattice, and take r²SCAN's correction for the mesh.", "search": "The potential found 9 forms and tried 56 paths between them. r²SCAN then made 10 relaxations, screened the saddles that could matter by single points, and made 7 climbing-image elastic bands, from bent starts. No saddle's vibrations were calculated. The search allows one vacancy, within 5.3 Å of the guest, and at most one host atom on a wrong site, so it leaves out clusters of vacancies. This is diffusion through the perfect lattice, while in a real film grain boundaries are often much faster.", "definitions": "The migration barrier is the highest saddle of the lowest path found on which the guest can travel without end, over the defect's lowest form. The pair has to travel as a whole, so the vacancy must also get round the guest, or leave it and come back. A binding energy is positive where the two attract. The activation energies are the highest saddle over the lone guest on its site, with and without the cost of making the vacancy, and hold at low temperature while few guests are paired. But where a vacancy costs less than the binding energy, most guests on these sites are paired in equilibrium, so the one with equilibrium vacancies counts from the pair, and equals the migration barrier. Clusters aren't allowed for. A guest that prefers another sort of site has to pay that difference too. A removed host atom goes to a reservoir at either of two limits. Each is where the host meets that pure element (hexagonal close-packed Ru; diamond-cubic Si) or, if that comes first, where the other element's vacancies cost nothing. Each method has its own limits, which are named as in r²SCAN. These are outer bounds, which ignore antisites, the host's other compounds and any that the guest would form. A relaxation volume is by how much the defect would swell a free crystal, and directions are on the conventional cell's three axes.", "known_errors": "Against measurements, the main method's activation energies with equilibrium vacancies, taken at a pure element's chemical potential or midway between the two and not at these records' narrower limits, were 51% off on average (2.25 eV, and at worst 101% too high, for Mo in MoSi₂) for 10 cases in TiC, ZrC, NbC, NiAl, MoSi₂, TiSi₂, CoSi₂ and TiN, and 9 were too high. That misses our mark for the values. The other functionals erred alike. The cell's size and the search's limits explain a part. The rest, which wasn't tested, is probably that real samples are off stoichiometry, and diffuse by clusters of defects or along boundaries. So diffusion in a real film may be many decades faster. The barrier wasn't checked apart from the other terms. In tests, a final mesh 1.6 times as dense moved 9 barriers by 0.01 eV on average (0.4% of their size, and 0.03 eV at most), and 21 vacancies' formation energies by 0.03 eV on average (1.4% of their size, and 0.13 eV at most). Cells of twice the size moved 14 barriers by 0.09 eV on average (3.0% of their size, and 0.39 eV at most), and 12 vacancies' formation energies by 0.07 eV on average (2.3% of their size, and 0.29 eV at most). VASP in our DFT code's place moved 7 barriers by 0.01 eV on average (0.3% of their size, and 0.02 eV at most), and 4 vacancies' formation energies by 0.01 eV on average (0.3% of their size, and 0.02 eV at most). The search can miss a lower path or form. Of 53 routes that a test searched again, twice as hard and with other potentials, 4 ended with a saddle or a resting form over 0.1 eV lower, and 2 with one that much higher, by up to 23% of the barrier. Binding energies are less sure in proportion. The denser mesh moved 7 of them by 0.03 eV on average (9% of their size, and 0.06 eV at most), and the larger cells moved 10 by 0.04 eV (10%, and 0.14 eV at most).", "doubts": ["Some of these results are doubtful; see the notes after them."], "host": {"name": "CsCl-type RuSi", "structure": "CsCl type", "space_group": "Pm-3m (221)", "r²SCAN lattice constants, Å": [2.914, 2.914, 2.914], "r²SCAN bulk modulus, GPa": 279, "supercell": "108 sites, at least 12.36 Å from their images", "formation energy, eV per atom": {"r²SCAN": -0.65, "PBEsol": -0.71, "RPBE": -0.6, "optB86b-vdW": -0.59}, "r²SCAN mean Bader charges, e": {"Ru": -0.78, "Si": 0.78}, "r²SCAN chemical potentials, in eV from the pure elements'": {"Si-rich": {"Ru": -1.3, "Si": 0.0}}}, "values": {"migration barrier, eV": {"r²SCAN": 3.27, "PBEsol": 3.38, "RPBE": 2.96, "optB86b-vdW": 3.12}, "vacancy's formation energy, eV": {"against pure Ru": {"r²SCAN": 1.98, "PBEsol": 2.03, "RPBE": 1.86, "optB86b-vdW": 1.89}, "Ru-rich (where Si vacancies cost nothing)": {"PBEsol": 1.52, "RPBE": 1.13, "optB86b-vdW": 1.31}, "Si-rich": {"r²SCAN": 0.68, "PBEsol": 0.6, "RPBE": 0.66, "optB86b-vdW": 0.71}}, "activation energy with equilibrium vacancies, eV": {"Ru-rich (where Si vacancies cost nothing)": {"r²SCAN": 3.47, "PBEsol": 4.37, "RPBE": 3.6, "optB86b-vdW": 3.93}, "Si-rich": {"r²SCAN": 3.27, "PBEsol": 3.44, "RPBE": 3.13, "optB86b-vdW": 3.33}}, "binding energy of the lowest pair, eV": {"r²SCAN": 0.75, "PBEsol": 0.53, "RPBE": 0.49, "optB86b-vdW": 0.49}, "activation energy at a fixed concentration of vacancies, eV": {"r²SCAN": 2.51, "PBEsol": 2.85, "RPBE": 2.47, "optB86b-vdW": 2.62}, "r²SCAN binding energy of a pair 4.12 Å apart, partly with the quicker settings, eV": 0.57, "the path's highest hop that moves the guest": {"in which": "an atom of Si moves 2.63 Å and the guest moves 2.33 Å", "its top over the lowest pair, eV": {"r²SCAN": 2.02, "PBEsol": 1.98, "RPBE": 1.88, "optB86b-vdW": 2.01}}, "directions": "That barrier is for travel in all three dimensions."}, "rates": {"about": "Each is log₁₀ of a rate in s⁻¹, as ν exp(−E/kT) with that functional's energy. ν is 4.1 THz, the frequency in a sine-shaped well of the limiting hop's r²SCAN height, length and mass. That leaves out the entropy and the number of equivalent hops, which can add two or more decades, and an error of 0.1 eV is 0.75 decades at 400 °C.", "one pair's passages over the highest saddle": {"100 °C": {"r²SCAN": -31.5, "PBEsol": -33.0, "RPBE": -27.4, "optB86b-vdW": -29.5}, "400 °C": {"r²SCAN": -11.8, "PBEsol": -12.7, "RPBE": -9.5, "optB86b-vdW": -10.7}, "800 °C": {"r²SCAN": -2.7, "PBEsol": -3.3, "RPBE": -1.3, "optB86b-vdW": -2.0}}}, "the lowest form, in r²SCAN": {"form": "The guest is on a site of Ru, 0.47 Å from its centre. Empty or shared sites: Si (2.0 Å from the guest), Ru (4.6 Å from the guest). An atom of Si (2.8 Å from the guest) lies off the sites, 2.37 Å from an atom of Ru.", "guest's nearest atoms' distances, Å": {"Si": [2.65, 2.65, 2.65, 2.82, 2.82, 2.82, 2.82, 2.94], "Ru": [2.79, 2.79, 2.8, 3.19, 3.19, 3.2]}, "guest's Bader charge, e": 1.38, "guest's Bader volume, Å³": 12.3, "guest's moment, μB": 0.0, "relaxation volume, Å³": 9.9, "atoms around the guest (x y z from it, Å)": "Si -1.28 1.28 -1.93; Si 1.94 1.28 1.29; Si -1.28 -1.94 1.29; Ru 0.36 2.75 -0.35; Ru -2.75 -0.35 -0.35; Ru 0.36 -0.36 2.75; Si -1.23 -1.80 -1.79; Si 1.80 1.23 -1.79; Si 1.79 -1.79 1.23; Si -1.63 1.63 1.63; Si 1.70 -1.70 -1.70; Ru 3.17 -0.27 -0.27; Ru 0.27 -3.17 -0.27; Ru 0.28 -0.28 -3.18"}, "the highest saddle, in r²SCAN": {"on a hop in which": "an atom of Ru moves 2.95 Å", "guest's nearest atoms' distances, Å": {"Si": [2.7, 2.71, 2.78, 2.8, 2.81, 2.82, 2.84, 2.9], "Ru": [2.78, 2.79, 2.91, 3.1, 3.19, 3.21]}, "guest's Bader charge, e": 1.47, "guest's Bader volume, Å³": 12.5, "guest's moment, μB": 0.0, "relaxation volume, Å³": 19.1, "atoms around the guest (x y z from it, Å)": "Si -1.89 -1.46 1.26; Si 1.28 -1.44 -1.91; Si -1.87 1.66 1.21; Ru 2.74 0.15 -0.47; Ru -0.47 0.08 2.75; Si 1.43 2.07 1.24; Si 1.23 1.66 -1.89; Si -1.72 -1.39 -1.75; Si 2.00 -0.20 2.01; Si -1.69 1.61 -1.72; Ru -0.37 -2.86 -0.39; Ru -0.28 3.07 -0.34; Ru -3.17 0.15 -0.27; Ru -0.25 0.14 -3.20"}, "path": {"about": "Energies here are r²SCAN's with the quicker settings, over form A, which is the lowest with the final ones. These hops can be repeated without end, and each round advances the guest by 2.06 Å along [1 1 0] on average.", "forms": {"A": {"energy, eV": 0.0, "form": "The guest is on a site of Ru, 0.47 Å from its centre. Empty or shared sites: Si (2.0 Å from the guest), Ru (4.6 Å from the guest). An atom of Si (2.8 Å from the guest) lies off the sites, 2.37 Å from an atom of Ru."}, "B": {"energy, eV": 0.18, "form": "The guest is on a site of Ru, 0.23 Å from its centre. Empty site: Ru (4.0 Å from the guest)."}, "C": {"energy, eV": 0.56, "form": "The guest is on a site of Si, 0.18 Å from its centre. Empty or shared site: Ru (2.4 Å from the guest). An atom of Si (2.8 Å from the guest) stands on a site of Ru."}, "D": {"energy, eV": 0.83, "form": "The guest is on a site of Ru, 0.44 Å from its centre. Empty or shared sites: Si (2.1 Å from the guest), Ru (3.8 Å from the guest), Si (6.1 Å from the guest). An atom of Si (2.9 Å from the guest) lies off the sites, 2.38 Å from an atom of Si. An atom of Si (4.9 Å from the guest) lies off the sites, 2.38 Å from an atom of Si."}}, "hops": [{"from": "A", "to": "B", "in which": "an atom of Ru moves 2.95 Å", "top, eV": 3.09}, {"from": "B", "to": "C", "in which": "an atom of Si moves 2.63 Å and the guest moves 2.33 Å", "top, eV": 1.87}, {"from": "C", "to": "C", "in which": "an atom of Si moves 2.6 Å and an atom of Si moves 2.6 Å", "top, eV": 1.75}, {"from": "C", "to": "B", "in which": "an atom of Si moves 2.63 Å and the guest moves 2.33 Å", "top, eV": 1.87}, {"from": "B", "to": "D", "in which": "an atom of Si moves 1.23 Å and an atom of Si moves 1.13 Å"}, {"from": "D", "to": "B", "in which": "an atom of Si moves 1.1 Å"}, {"from": "B", "to": "A", "in which": "an atom of Ru moves 2.95 Å", "top, eV": 3.09}]}, "notes_on_the_results": {"doubts": ["In r²SCAN the guest and a vacancy on the Ru sites still attract by 0.57 eV when 4.12 Å apart. If that comes from the cell's size, that site's solution, binding and activation energies are off by up to as much.", "A host atom's hop limits the path, and atoms can take wrong sites well under its top. Cycles with two host atoms on wrong sites weren't tried, so the barrier is an upper bound.", "The host's atoms are arranged otherwise in the lowest pair than round the lone vacancy. The other methods take r²SCAN's choice for each, which may itself make their binding energies differ."]}, "run_times": ["r²SCAN relaxation of the perfect supercell, in our DFT code (108 atoms): 90 s on 16 vCPUs (Intel Xeon).", "r²SCAN single points at the full cutoff, on the fine mesh with a search for lower electronic states, and on the coarse mesh, in our DFT code, 6 runs (107 to 108 atoms): 42 to 54 s each on one H100.", "single points in PBEsol, RPBE, optB86b-vdW, in our DFT code, 4 runs (107 to 108 atoms): 10 to 30 s each on one H100.", "relaxations of a reference crystal or molecule in each functional, in our DFT code, 8 runs (2 to 8 atoms): 6 to 14 s each on 8 vCPUs (AMD EPYC).", "a search for forms and paths with the learned potential PET-OMat-S 1.0, which only proposes structures (107 atoms): 828 s on 8 vCPUs (AMD EPYC).", "a stretch of the search for the lowest path, which is many r²SCAN relaxations and elastic bands, in our DFT code (107 atoms): 144 s on one H100.", "a search for single sites' forms with the learned potential PET-OMat-S 1.0, which only proposes structures, 2 runs (107 to 108 atoms): 44 to 286 s each on 4 vCPUs (AMD EPYC, Intel Xeon).", "r²SCAN relaxations of one site, in our DFT code, 2 runs (107 to 108 atoms): 37 to 73 s each on 8 vCPUs (AMD EPYC, AMD EPYC 9755)."]}